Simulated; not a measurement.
{"formula": "BaAg6P2", "space_group": "P4/mmm", "property": "Bader charges", "method": {"name": "r²SCAN, with Bader's analysis of the density", "program": "our DFT code", "known_error": "In our tests on over 100 crystals, our DFT code's and VASP's mean charges of an element differed by 0.01 e in the median, and by about 0.3 e at most, in perchlorates, where our DFT code's match a calculation with all the electrons."}, "notes": ["Sites are numbered by element in the order of the structure's list, and are given only where an element's atoms differ by 0.05 e or more.", "A Bader charge is not an oxidation state: in a salt it's usually smaller, and in an alloy it also counts how the atoms share the space.", "Our own script averages the atoms' charges, and gives any maximum of the density on a bond between two like atoms of a non-metal or metalloid to those atoms.", "Electrons between the atoms, as in an electride, count as an atom's unless the density has a maximum there."], "structure": {"cell": {"a": 4.342, "c": 9.664}, "sites": [["Ba", "1a", 0, 0, 0], ["Ag", "1b", 0, 0, 0.5], ["Ag", "1d", 0.5, 0.5, 0.5], ["Ag", "4i", 0, 0.5, 0.303], ["P", "2h", 0.5, 0.5, 0.1655]], "relaxed_in": "r²SCAN", "starting_structure": "a calculated one from the Open Quantum Materials Database"}, "values": {"mean_charges_e": {"Ba": 1.39, "Ag": 0.03, "P": -0.78}, "charges_of_unlike_sites_e": {"Ag1": -0.02, "Ag2": 0.05, "Ag3": 0.03}, "mean_basin_volumes_Å3": {"Ba": 26.4, "Ag": 18.2, "P": 23.2}}, "ground_state": {"method": "r²SCAN", "program": "our DFT code", "energy_above_hull_meV_per_atom": 59, "magnetic_order": "none"}, "run_times": {"this_property": ["Our DFT code, r²SCAN single point with Bader charges (9 atoms, 486 k-points): 23 s on 4 vCPUs (AMD EPYC)."]}}